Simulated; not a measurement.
{"formula": "CuI", "space_group": "F-43m", "property": "the electronic and static permittivities, Born charges and optical vibrations at Γ", "method": {"name": "the dielectric response, starting from the crystal as relaxed in r²SCAN0", "program": "our DFT code", "run_in": "r²SCAN0", "as_run": ["Our DFT code calculated the response to a field and the vibrations at Γ by perturbation theory in r²SCAN0, for the relaxed crystal."], "by_quantity": ["birefringence: r²SCAN0, of the electrons alone, at long wavelengths; in size", "refractive index: r²SCAN0, of the electrons alone, at long wavelengths"], "in_general": "Perturbation theory gives the electronic permittivity and, except in most magnets, the Born charges. Where it can't take the ground state's functional, another stands in. Harmonic vibrations give the ions' part. Against measurements, r²SCAN's electronic permittivity was typically 5% off (HSE06's 2%), at worst 31% high or 66% low, and the top frequency 3%. Across 120 crystals, r²SCAN's static permittivity was typically 4% off below 20, and 21% above. Our DFT code gives the electrons' response and force constants. A repeat uses VASP. Our own scripts take slopes where runs give only forces or Berry phases, impose symmetry and sum rules, find the modes, and apply Gonze and Lee's formulas."}, "notes": ["Our DFT code calculated the response to a field and the vibrations at Γ by perturbation theory in r²SCAN0, for the relaxed crystal."], "values": {"electronic_permittivity": 4.69, "static_permittivity": 6.2, "refractive_index": 2.166, "birefringence": 0, "lowest_optical_vibration_at_Γ_in_cm⁻¹": 126, "highest_vibration_at_Γ_without_the_longitudinal_shift_in_cm⁻¹": 126, "highest_vibration_at_Γ_with_the_longitudinal_shift_in_cm⁻¹": 145}, "structure": {"cell": {"a": 6.061}, "sites": [["Cu", "4a", 0, 0, 0], ["I", "4c", 0.25, 0.25, 0.25]], "relaxed_in": "r²SCAN0", "starting_structure": "a measured one from the Crystallography Open Database"}, "notes_on_the_results": {"notes": ["Electronic permittivity ε∞, with the ions held: 4.69. Well below the gap and above the vibrations, the mean gives a refractive index of 2.166.", "Born charges in e, as means over directions: Cu +1.07, I −1.07.", "Static permittivity, with the ions free and the cell held: 6.19. The ions' part comes from the vibration at 126 cm⁻¹, whose kinetic energy is 67% Cu and 33% I.", "Optical vibrations at Γ, without the longitudinal shift, in cm⁻¹: 126* (×3). Those marked * are infrared-active. With the field that a long polar wave brings, the highest frequency in any direction is 145 cm⁻¹."]}, "run_times": {"this_calculation": ["Our DFT code, r²SCAN0 DFPT Γ-point phonons with their ground state (2 atoms, 7×7×7 k-mesh): 76 s on 16 vCPUs (Intel Xeon).", "Our DFT code, r²SCAN0 single point (2 atoms, 4×4×4 k-mesh): 4 s on 16 vCPUs (Intel Xeon).", "Our DFT code, r²SCAN0 DFPT permittivity and Born charges with their ground state, 2 runs (2 atoms): 11 s (4×4×4 k-mesh) and 93 s (7×7×7 k-mesh) on 16 vCPUs (Intel Xeon).", "Together these used 49 vCPU-minutes."]}}